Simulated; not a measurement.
{"formula": "LiBaF3", "space_group": "Pm-3m", "property": "relaxed structure and ground state", "method": {"name": "revPBE+D3", "program": "dft", "in_general": "The crystal is relaxed with density functional theory in a plane-wave PAW code, using revPBE+D3, with spin. That is revPBE, a GGA functional, with the D3(BJ) correction for dispersion forces. DFT starts from a learned potential's guess (PET-MAD or PET-OMat) where that lies near the starting structure, and from the starting structure too where the guess goes far. A few collinear magnetic orders are tried wherever a moment survives, and the relaxation keeps the starting symmetry unless such an order lowers it. All this is at 0 K, for perfectly ordered crystals, without zero-point energy, spin–orbit coupling or a Hubbard U."}, "structure": {"cell": {"a": 4.024}, "sites": [["Li", "1a", 0, 0, 0], ["Ba", "1b", 0.5, 0.5, 0.5], ["F", "3d", 0.5, 0, 0]], "relaxed_in": "revPBE+D3", "starting_structure": "a calculated one from the Materials Project", "before_relaxation": {"space_group": "Pm-3m", "cell": {"a": 3.989}, "sites": [["Li", "1a", 0, 0, 0], ["Ba", "1b", 0.5, 0.5, 0.5], ["F", "3d", 0.5, 0, 0]]}}, "values": {"volume_Å3_per_atom": 13.03, "density_g_per_cm3": 5.13, "formation_energy_eV_per_atom": -3.514, "band_gap_eV": 6.78, "least_direct_gap_eV": 6.78, "magnetic_order": "none"}, "notes_on_the_results": {"notes": ["Relaxed LiBaF₃: space group Pm-3m, 5 atoms in the primitive cell, 13.03 Å³ per atom, 5.13 g/cm³", "Neighbours: Li has 6 F at 2.01 Å [LiF₆ octahedron]. Ba has 12 F at 2.85 Å [BaF₁₂ cuboctahedron]. F has 2 Li at 2.01 Å (180° apart) and 4 Ba at 2.85 Å. The shortest Li–Ba distance is 3.48 Å.", "Formation energy: −3.514 eV per atom, from bcc Li (space group Im-3m), bcc Ba (space group Im-3m) and F₂ molecules.", "Magnetism: no moments survive from a start with parallel spins.", "Band gap (revPBE+D3): 6.78 eV, direct, at Γ."]}, "run_times": {"this_calculation": ["revPBE+D3 single point, 2 runs (5 atoms): 2 s (128 k-points, spin-polarised) and 3 s (9×9×9 k-mesh) on 4 vCPUs (AMD EPYC).", "revPBE+D3 relaxation (5 atoms, 128 k-points, 5 steps): 3 s on 4 vCPUs (AMD EPYC).", "revPBE+D3 single point with band energies, 2 runs (5 atoms, 128 k-points): 2 s (bands at 2 k-points) and 3 s (bands at 44 k-points) on 4 vCPUs (AMD EPYC).", "s-dftd3, D3 dispersion energies at several volumes (5 atoms): 1 s on 4 vCPUs (Intel Xeon).", "Together these used 56 vCPU-seconds."]}}